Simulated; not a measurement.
{"formula": "Tl2CaO4", "space_group": "Cmcm", "property": "spin–orbit splittings at the band edges", "method": {"name": "r²SCAN with spin–orbit coupling", "program": "dft", "known_error": "In our tests on 11 semiconductors with no atom heavier than tellurium, r²SCAN's split-off energies were typically 5% under the measured ones (in Carrier and Wei, arXiv:cond-mat/0403409), while its gaps are usually too narrow, and its spin splittings have had only one test against measurement (Sakano et al., arXiv:1205.3005)."}, "notes": ["The bands, and so the gap, were made self-consistent with spin–orbit coupling, with no atom moved.", "The crystal has an inversion, which with time reversal keeps every level twofold, so no band's spins are split.", "Coordinates of k are in the reciprocal axes of the conventional cell."], "caution": "The crystal's structure or ground state is in some doubt; see the notes after the results.", "structure": {"cell": {"a": 3.335, "b": 11.074, "c": 10.51}, "sites": [["Tl", "8f", 0, 0.3655, 0.072], ["Ca", "4c", 0, 0.1089, 0.25], ["O", "4a", 0, 0, 0], ["O", "4c", 0, 0.4619, 0.25], ["O", "8f", 0, 0.2804, 0.617]], "relaxed_in": "r²SCAN", "starting_structure": "a measured one from the Crystallography Open Database"}, "values": {"r²SCAN_gap_without_the_coupling_eV": 0.37, "r²SCAN_gap_with_the_coupling_eV": 0.36, "valence_top_at": "zone-boundary point k = (0, 1, 0)", "conduction_bottom_at": "Γ", "valence_spin_splitting_meV": 0, "valence_spin_splitting_coefficient_α_eV_Å": 0, "conduction_spin_splitting_meV": 0, "conduction_spin_splitting_coefficient_α_eV_Å": 0}, "ground_state": {"method": "r²SCAN", "program": "dft", "energy_above_hull_meV_per_atom": 0, "magnetic_order": "none"}, "notes_on_the_results": {"notes": ["Without the coupling, neither edge is a threefold level that lies clear of the other bands, so no split-off energy is given.", "The remaining notes are on the crystal's structure and ground state.", "In r²SCAN, a gap as narrow as this crystal's is often half the real one, or less."]}, "run_times": {"this_property": ["r²SCAN+SOC single point with band energies (14 atoms, 80 k-points, with a search for the band edges over many further k-points): 11 s on 16 vCPUs (AMD EPYC)."]}}